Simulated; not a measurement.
{"formula": "Sc4SnTe3", "space_group": "I4/mmm", "property": "plasma frequency and Fermi velocity", "method": {"name": "r²SCAN+rVV10", "program": "The DFT code and BoltzTraP2 26.3.1", "known_error": "In our tests on 28 metals, its plasma frequencies missed the measured ones by 13% in the median and were mostly too high, most of all in the magnets Fe and FeSn, at 1.7 and 2.6 times the measured."}, "notes": ["BoltzTraP2 interpolated the bands from 278 irreducible k-points. The sums over the Fermi surface are at 300 K, without spin–orbit coupling. The plasma frequency is Drude's, unscreened. All electrons are taken to have one mean free path λ, which isn't calculated. Correlations that make electrons heavier are left out."], "values": {"plasma_frequency_eV": 3.78, "rms_fermi_velocity_1e5_m_per_s": 5.22, "resistivity_times_mean_free_path_1e-16_ohm_m2": 18.7, "lowest_plasma_frequency_eV": 3.37, "highest_plasma_frequency_eV": 3.96, "resistivity_times_mean_free_path_along_best_axis_1e-16_ohm_m2": 17.4, "resistivity_times_mean_free_path_along_worst_axis_1e-16_ohm_m2": 21.8}, "structure": {"cell": {"a": 5.852, "c": 11.783}, "sites": [["Sc", "4c", 0, 0.5, 0], ["Sc", "4e", 0, 0, 0.2411], ["Sn", "2a", 0, 0, 0], ["Te", "2b", 0, 0, 0.5], ["Te", "4d", 0, 0.5, 0.25]], "relaxed_in": "r²SCAN+rVV10", "starting_structure": "a calculated one from the Alexandria database"}, "ground_state": {"method": "r²SCAN+rVV10", "program": "dft", "energy_above_hull_meV_per_atom": 39, "magnetic_order": "none"}, "notes_on_the_results": {"notes": ["The plasma frequency is 3.96 eV in the ab plane and 3.37 along c, with a root mean square of 3.78. On their own k-mesh, these sums have 0.50 states per eV and atom at the Fermi level.", "The resistivity times λ is 17.4 × 10⁻¹⁶ Ω m² in the ab plane and 21.8 along c, with a harmonic mean of 18.7."]}, "run_times": {"this_property": ["r²SCAN+rVV10 single point with band energies (8 atoms, 245 k-points, bands at 46 k-points): 25 s on 4 vCPUs (Intel Xeon).", "r²SCAN+rVV10 single point with band energies, 4 runs (8 atoms, 245 k-points): from 11 s (bands at 105 k-points) to 32 s (bands at 320 k-points) on 16 vCPUs (Intel Xeon), summing to 79 s.", "BoltzTraP2, band interpolation and Boltzmann transport, 3 runs (8 atoms, 6 bands): from 4 s (105 irreducible k-points) to 8 s (278 irreducible k-points) on 4 vCPUs (Intel Xeon), summing to 18 s.", "Together these used 24 vCPU-minutes."]}}